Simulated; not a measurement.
{"formula": "PbWO4", "space_group": "I4_1/a", "property": "the electronic and static permittivities, Born charges and optical vibrations at Γ", "method": {"name": "the dielectric response, starting from the crystal as relaxed in PBE+U (U = 6.2 eV on W)", "program": "our DFT code", "run_in": "PBE+U", "as_run": ["Our DFT code calculated the response to a field and the vibrations at Γ by perturbation theory in PBE+U, for the relaxed crystal."], "by_quantity": ["birefringence: PBE+U, of the electrons alone, at long wavelengths; in size", "refractive index: PBE+U, of the electrons alone, at long wavelengths"], "in_general": "Perturbation theory gives the electronic permittivity and, except in most magnets, the Born charges. Where it can't take the ground state's functional, another stands in. Harmonic vibrations give the ions' part. Against measurements, r²SCAN's electronic permittivity was typically 5% off (HSE06's 2%), at worst 31% high or 66% low, and the top frequency 3%. Across 120 crystals, r²SCAN's static permittivity was typically 4% off below 20, and 21% above. Our DFT code gives the electrons' response and force constants. A repeat uses VASP. Our own scripts take slopes where runs give only forces or Berry phases, impose symmetry and sum rules, find the modes, and apply Gonze and Lee's formulas."}, "notes": ["Our DFT code calculated the response to a field and the vibrations at Γ by perturbation theory in PBE+U, for the relaxed crystal."], "structure": {"origin_choice": 2, "cell": {"a": 5.547, "c": 12.235}, "sites": [["Pb", "4a", 0, 0.25, 0.125], ["W", "4b", 0, 0.25, 0.625], ["O", "16f", 0.1399, 0.018, 0.7064]], "relaxed_in": "PBE+U (U = 6.2 eV on W)", "starting_structure": "a measured one from the Crystallography Open Database"}, "values": {"electronic_permittivity": 4.71, "static_permittivity": 30.2, "refractive_index": 2.171, "birefringence": 0.063, "lowest_optical_vibration_at_Γ_in_cm⁻¹": 50, "highest_vibration_at_Γ_without_the_longitudinal_shift_in_cm⁻¹": 885, "highest_vibration_at_Γ_with_the_longitudinal_shift_in_cm⁻¹": 885}, "notes_on_the_results": {"notes": ["Electronic permittivity ε∞, with the ions held: 4.80 in the plane of a and b and 4.53 along c, with a mean of 4.71. Well below the gap and above the vibrations, the mean gives a refractive index of 2.171, and the birefringence is 0.063, with the lower index for a field along c.", "Born charges in e, as means over directions: Pb +3.81, W +4.84, O −2.16 (principal values −4.00, −1.56 and −0.93).", "Static permittivity, with the ions free and the cell held: 27.5 in the plane of a and b and 35.5 along c, with a mean of 30.2. Of the 25.5 that the ions add to the mean, 13.0 comes from the vibration at 67 cm⁻¹ (kinetic energy 48% Pb, 31% W and 21% O) and 9.22 from that at 50 cm⁻¹ (54% Pb, 35% W and 11% O). The polar vibrations' mean frequency, weighted by what each adds and taken over inverse squares, is 62 cm⁻¹.", "Optical vibrations at Γ, without the longitudinal shift, run from 50 to 885 cm⁻¹, and number 33. The lowest one's kinetic energy is 54% Pb, 35% W and 11% O, and the highest one's 100% O. With the field that a long polar wave brings, the polar vibrations reach 851 cm⁻¹ at most, so the highest frequency is still the 885 of one that isn't polar."]}, "run_times": {"this_calculation": ["Our DFT code, PBE+U DFPT Γ-point phonons, permittivity and Born charges with their ground state (12 atoms, 4×4×4 k-mesh, 4×4×4 k-mesh for the field's response in a reduced basis): 73 s on 16 vCPUs (Intel Xeon)."]}}